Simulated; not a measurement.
{"formula": "RbCa2Br5", "space_group": "Immm", "property": "band gap", "method": {"name": "HSE06, without phonons or spin–orbit coupling, but for the values that name the coupling", "program": "dft"}, "values": {"band_gap_eV": 5.08, "gap_type": "direct", "valence_top_at": "Γ", "conduction_bottom_at": "Γ", "least_direct_gap_eV": 5.08, "band_gap_with_spin_orbit_eV": 4.99}, "structure": {"cell": {"a": 4.389, "b": 7.396, "c": 15.373}, "sites": [["Rb", "2a", 0, 0, 0], ["Ca", "4j", 0.5, 0, 0.3149], ["Br", "2d", 0.5, 0, 0.5], ["Br", "8l", 0, 0.2623, 0.3453]], "relaxed_in": "r²SCAN+rVV10", "starting_structure": "a calculated one from the Alexandria database"}, "ground_state": {"method": "r²SCAN+rVV10", "program": "dft", "energy_above_hull_meV_per_atom": 32, "band_gap_eV": 4.45, "magnetic_order": "none"}, "notes_on_the_results": {"notes": ["The gap with spin–orbit coupling is HSE06's, less the 0.09 eV that the coupling takes from the gap in r²SCAN on this structure."], "on_the_method": {"known_error": "In our tests on ten ionic halides to which it gave 4 to 6 eV, HSE06 was 1.1 to 2.6 eV narrower than the measured band gap."}}, "run_times": {"this_property": ["HSE06 single point with band energies (8 atoms, 36 k-points, bands at 4 k-points): 6 s on 16 vCPUs (AMD EPYC).", "r²SCAN single point, 2 runs (8 atoms): 8 s (48 k-points) and 14 s (160 k-points) on 4 vCPUs (Intel Xeon).", "r²SCAN single point with band energies, 2 runs (8 atoms, 48 k-points): 11 s (bands at 15 k-points) and 16 s (bands at 63 k-points) on 4 vCPUs (Intel Xeon).", "r²SCAN+SOC single point with band energies (8 atoms, 48 k-points, with a search for the band edges over many further k-points): 26 s on 16 vCPUs (Intel Xeon).", "Together these used 12 vCPU-minutes.", "Of these, the runs added for a study of the band edges with spin–orbit coupling (methods run: r²SCAN, r²SCAN+SOC) used 10 vCPU-minutes.", "A calculation may also rest on runs that weren't added for it."]}}